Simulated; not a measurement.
{"material": "amorphous SiO₂/largely crystalline HfO₂ with an oxide layer of 75% Mo and 25% Ti", "family": "dipole layers between amorphous silica and largely crystalline hafnia", "design": {"dopant": "Mo", "codopant": "Ti", "share": 25}, "added_cations_1e14_per_cm2": {"Mo": 5.44, "Ti": 1.81}, "method": "Learned potentials made this structure. NEP89 quenched the two films, and PET-MAD relaxed them, and then, with every mass set to 25 u, melted the middle of the stack at 5000 K, held it at 3200 K for 4.5 ps, cooled it to 1400 K in 9 ps and then to 100 K, and relaxed it. r²SCAN at 500 eV (PAW, Γ point, dipole correction) then relaxed it for up to 12 steps, towards 0.12 eV/Å. Atoms tagged 0 stayed where the potentials put them, and those tagged 2 moved as one body. The undoped stacks' and crystalline oxides' values were calculated beforehand in the DFT code, with the same PAW files. A threshold shift is the vacuum step of a blank, which is the same stack with a layer of HfO₂, less this stack's.", "check_against_measurements": "This method missed its check: for six elements, differences between mean shifts were 0.32 V off, where 0.25 was allowed and predicting no change gives 0.44. That supports a large change's direction, and not its size. The other quantities are unchecked. No measured shift was compared for Mo. Measured with Ti alone, in other stacks: about +0.25 V for 1 nm of its oxide (Maeng et al., Applied Physics Letters 96, 082905, 2010).", "limits": "There is no silicon channel, gate metal or fixed charge, and the layer was put at the interface by hand. The potentials have no explicit long-range electrostatics. PET-MAD's energies favour large dipoles more than r²SCAN's do, so it probably exaggerates differences between layers. The slab's free faces can set its gap. The melt's height is fixed by an assumed volume for each oxide, which the added thickness mostly repeats.", "note": "This is one small glass. Its step scatters from glass to glass by 0.6 to 1.2 V, depending on the layer, so only the mean of many is a prediction. A state's shares are as the DFT code divides it among the atoms, and another division would give other shares.", "zero_of_the_shifts": "The blank only adds HfO₂ to HfO₂, which should shift nothing, yet its vacuum step lies 0.26 ± 0.05 V from that of the stack with no layer, for an unknown cause. So the zero of these shifts is unsure by about that much, and those from the blank were mostly more negative than the measured ones.", "threshold_shift_of_all_cells_V": {"mean": -0.298, "standard_error": 0.073, "cells": 119, "mean_from_the_stack_with_no_layer": -0.015}, "r2SCAN": {"vacuum_step_hafnia_less_silica_eV": -1.145, "slab_gap_eV": 2.278, "highest_filled_state_shares": {"O": 0.95, "Si": 0.0, "Hf": 0.04, "Mo": 0.0, "Ti": 0.0}, "lowest_empty_state_shares": {"O": 0.37, "Si": 0.01, "Hf": 0.03, "Mo": 0.58, "Ti": 0.02}, "threshold_shift_V": -0.447, "largest_force_left_eV_per_angstrom": 0.11, "dopants": {"Mo": {"effective_coordination_number": 4.1, "oxygen_bond_angstrom": 1.794, "share_of_its_oxygens_on_Si": 0.08, "share_of_its_oxygens_on_Hf": 0.5}, "Ti": {"effective_coordination_number": 4.43, "oxygen_bond_angstrom": 1.862, "share_of_its_oxygens_on_Si": 0.22, "share_of_its_oxygens_on_Hf": 0.56}}, "Si_O_Si_bridges": 46, "oxygens_on_one_Si": 4, "O_O_bonds": 0}, "structure_from_the_learned_potentials": {"cell_angstrom": [10.5, 10.5, 30.0], "elements": "O O O Si O Si O Si O O O Si Si O Si O Si O O Si O O O Si Si O O O Si Si O Si O Si O Si O Si O Si O O Si O Si O O O O Si O O O O O O O O O O Si O Si O Si O O O O O Si O O O O O Hf O Hf Hf Hf Hf O O O O Hf O O Hf O O Hf O O Hf O O Hf O O O Hf O O O O Hf O Hf Hf O O O Hf O Hf O Hf O Hf O O Hf O O O O O O O O O O Hf Hf O Hf O Hf O O Hf O Mo O O Mo O O Ti O O O O O O O Mo Mo O O O O O O O O O Mo O Ti O Mo", "tags": "000101100101110000010110110111000110101010011011010010101100001101010001111121112211212122222212221121112121221222111212111222212112112122122112111111111111111111111111111111", "positions_angstrom": [[5.747, 2.725, 7.462], [1.735, 3.892, 5.493], [0.318, 4.396, 7.64], [6.386, 2.952, 8.902], [6.294, 5.914, 7.322], [4.96, 3.578, 11.304], [1.485, 3.924, 10.013], [0.259, 4.372, 6.012], [9.318, 0.576, 5.231], [7.73, 5.688, 11.93], [5.131, 6.697, 5.226], [0.255, 8.632, 11.646], [0.571, 4.976, 9.159], [2.328, 7.062, 16.726], [8.843, 1.992, 5.892], [10.344, 5.91, 5.609], [7.461, 5.685, 8.424], [9.013, 8.357, 5.871], [1.593, 8.544, 7.595], [5.603, 9.226, 11.416], [6.5, 4.325, 5.271], [5.48, 9.077, 9.794], [5.215, 6.975, 16.651], [5.953, 2.95, 5.873], [1.584, 7.943, 9.085], [5.207, 5.168, 11.63], [3.918, 0.04, 8.458], [9.795, 5.307, 10.181], [9.291, 5.85, 11.657], [4.215, 8.956, 8.814], [9.634, 3.344, 5.402], [9.035, 6.769, 6.073], [1.346, 0.962, 8.264], [1.904, 3.236, 11.415], [6.056, 2.573, 11.991], [6.416, 5.857, 5.692], [0.468, 8.608, 10.031], [2.049, 9.017, 6.113], [6.994, 1.694, 9.724], [10.226, 0.905, 8.294], [6.849, 6.44, 9.721], [4.352, 7.884, 7.565], [3.193, 3.701, 6.221], [1.397, 6.348, 9.002], [6.382, 6.266, 11.284], [0.735, 9.336, 5.255], [3.019, 8.33, 9.721], [3.665, 7.933, 18.85], [9.304, 1.963, 7.46], [7.077, 1.46, 11.351], [8.743, 6.346, 7.646], [9.842, 10.011, 7.568], [1.844, 4.287, 12.708], [4.4, 3.028, 5.308], [6.032, 7.724, 11.889], [3.531, 5.275, 6.702], [5.128, 3.532, 9.706], [3.482, 2.924, 11.525], [7.236, 1.981, 5.556], [2.794, 10.474, 6.22], [9.833, 9.723, 5.968], [7.792, 6.409, 5.118], [10.012, 1.103, 11.404], [8.594, 1.727, 11.914], [3.943, 6.858, 6.328], [9.813, 1.008, 9.817], [7.516, 4.09, 8.741], [9.79, 7.357, 11.949], [2.828, 7.73, 5.515], [3.059, 2.506, 7.343], [2.815, 0.906, 7.573], [1.627, 8.42, 12.47], [2.163, 7.829, 21.065], [8.171, 7.571, 14.714], [1.821, 4.799, 17.743], [3.476, 0.182, 18.96], [0.431, 5.638, 24.452], [3.958, 2.627, 18.993], [7.972, 0.936, 16.882], [0.382, 1.189, 20.816], [2.182, 8.303, 23.347], [7.429, 5.639, 24.452], [7.546, 8.518, 19.358], [2.187, 0.077, 21.025], [7.431, 6.892, 22.868], [5.746, 0.456, 20.695], [9.18, 8.302, 23.35], [3.648, 5.038, 20.054], [7.428, 4.168, 23.064], [5.677, 3.052, 23.354], [0.429, 9.418, 23.064], [9.178, 4.491, 24.879], [7.431, 0.387, 24.458], [7.428, 1.641, 22.876], [7.464, 3.345, 19.433], [0.43, 0.386, 24.458], [5.684, 9.74, 24.879], [2.18, 4.489, 24.882], [2.16, 3.76, 19.405], [2.235, 2.651, 21.188], [7.432, 9.42, 23.061], [5.615, 8.06, 21.292], [9.399, 3.978, 19.609], [5.583, 2.939, 21.186], [5.675, 1.684, 24.83], [1.579, 9.652, 17.164], [2.178, 6.932, 24.82], [0.255, 6.749, 20.796], [5.68, 6.934, 24.822], [3.928, 5.639, 24.45], [5.517, 4.071, 19.448], [3.926, 4.166, 23.062], [9.178, 9.738, 24.882], [9.181, 1.682, 24.83], [2.124, 9.255, 19.388], [4.382, 9.726, 16.669], [7.403, 7.168, 20.727], [2.177, 1.679, 24.833], [4.236, 1.127, 17.317], [5.677, 4.493, 24.876], [3.937, 1.262, 20.734], [7.7, 2.706, 15.831], [2.273, 1.65, 16.621], [2.178, 3.049, 23.357], [0.429, 6.891, 22.867], [3.93, 6.892, 22.866], [2.182, 9.737, 24.877], [6.136, 1.37, 17.527], [9.182, 6.932, 24.824], [9.29, 8.128, 21.204], [8.892, 5.734, 20.466], [0.43, 1.639, 22.875], [0.759, 4.894, 20.35], [9.262, 2.8, 21.266], [9.178, 3.051, 23.356], [4.108, 6.95, 20.535], [3.927, 1.64, 22.875], [5.682, 8.303, 23.348], [0.418, 2.532, 19.241], [3.932, 0.386, 24.457], [3.934, 9.419, 23.063], [8.993, 0.268, 21.08], [7.367, 1.58, 20.718], [0.43, 4.166, 23.065], [3.877, 7.968, 16.526], [4.256, 9.642, 12.226], [7.661, 10.202, 15.322], [1.153, 0.41, 16.016], [5.983, 5.932, 19.974], [9.759, 4.818, 12.85], [2.931, 9.248, 13.423], [10.17, 10.104, 11.998], [9.771, 5.128, 17.88], [5.702, 4.297, 17.429], [10.135, 7.361, 16.446], [3.62, 8.134, 14.666], [6.682, 10.42, 11.683], [0.269, 10.054, 19.455], [0.617, 6.212, 17.348], [8.888, 8.842, 15.575], [4.663, 2.353, 15.582], [0.303, 2.68, 14.519], [8.86, 9.463, 17.405], [10.355, 9.506, 14.84], [0.751, 7.332, 18.886], [2.152, 0.086, 14.405], [5.987, 4.625, 14.623], [0.843, 2.027, 11.711], [8.219, 0.874, 18.918], [0.545, 4.263, 14.002], [10.1, 1.121, 16.495], [8.897, 9.701, 19.422], [0.79, 5.318, 15.346], [6.039, 3.474, 15.85]]}, "structure_after_r2SCAN": {"cell_angstrom": [10.5, 10.5, 30.0], "elements": "O O O Si O Si O Si O O O Si Si O Si O Si O O Si O O O Si Si O O O Si Si O Si O Si O Si O Si O Si O O Si O Si O O O O Si O O O O O O O O O O Si O Si O Si O O O O O Si O O O O O Hf O Hf Hf Hf Hf O O O O Hf O O Hf O O Hf O O Hf O O Hf O O O Hf O O O O Hf O Hf Hf O O O Hf O Hf O Hf O Hf O O Hf O O O O O O O O O O Hf Hf O Hf O Hf O O Hf O Mo O O Mo O O Ti O O O O O O O Mo Mo O O O O O O O O O Mo O Ti O Mo", "tags": "000101100101110000010110110111000110101010011011010010101100001101010001111121112211212122222212221121112121221222111212111222212112112122122112111111111111111111111111111111", "positions_angstrom": [[5.747, 2.725, 7.462], [1.735, 3.892, 5.493], [0.318, 4.396, 7.64], [6.393, 2.95, 8.9], [6.294, 5.914, 7.322], [4.981, 3.562, 11.305], [1.51, 3.906, 9.991], [0.259, 4.372, 6.012], [9.318, 0.576, 5.231], [7.751, 5.667, 11.915], [5.131, 6.697, 5.226], [0.28, 8.617, 11.639], [0.591, 4.969, 9.157], [2.423, 6.966, 16.664], [8.843, 1.992, 5.892], [10.344, 5.91, 5.609], [7.461, 5.685, 8.424], [9.013, 8.357, 5.871], [1.593, 8.544, 7.595], [5.643, 9.212, 11.39], [6.5, 4.325, 5.271], [5.503, 9.069, 9.771], [5.305, 6.899, 16.573], [5.953, 2.95, 5.873], [1.6, 7.936, 9.083], [5.226, 5.149, 11.638], [3.918, 0.04, 8.458], [9.822, 5.297, 10.184], [9.312, 5.843, 11.658], [4.224, 8.957, 8.81], [9.634, 3.344, 5.402], [9.035, 6.769, 6.073], [1.346, 0.962, 8.264], [1.934, 3.206, 11.386], [6.079, 2.553, 11.981], [6.416, 5.857, 5.692], [0.479, 8.6, 10.022], [2.049, 9.017, 6.113], [7.007, 1.69, 9.711], [10.226, 0.905, 8.294], [6.853, 6.432, 9.722], [4.352, 7.884, 7.565], [3.193, 3.701, 6.221], [1.421, 6.339, 8.995], [6.398, 6.248, 11.286], [0.735, 9.336, 5.255], [3.034, 8.321, 9.716], [3.748, 7.855, 18.78], [9.304, 1.963, 7.46], [7.104, 1.446, 11.336], [8.743, 6.346, 7.646], [9.842, 10.011, 7.568], [1.88, 4.272, 12.661], [4.4, 3.028, 5.308], [6.064, 7.715, 11.877], [3.531, 5.275, 6.702], [5.142, 3.531, 9.707], [3.508, 2.884, 11.498], [7.236, 1.981, 5.556], [2.794, 10.474, 6.22], [9.833, 9.723, 5.968], [7.792, 6.409, 5.118], [10.03, 1.081, 11.399], [8.617, 1.715, 11.906], [3.943, 6.858, 6.328], [9.816, 0.984, 9.816], [7.516, 4.09, 8.741], [9.799, 7.354, 11.938], [2.828, 7.73, 5.515], [3.059, 2.506, 7.343], [2.815, 0.906, 7.573], [1.664, 8.38, 12.431], [2.262, 7.753, 21.009], [8.32, 7.515, 14.652], [1.919, 4.722, 17.7], [3.587, 0.108, 18.924], [0.524, 5.548, 24.397], [4.059, 2.551, 18.939], [8.099, 0.87, 16.828], [0.479, 1.122, 20.76], [2.275, 8.212, 23.293], [7.523, 5.549, 24.397], [7.638, 8.443, 19.29], [2.283, -0.001, 20.985], [7.524, 6.801, 22.814], [5.847, 0.392, 20.631], [9.273, 8.212, 23.296], [3.744, 4.962, 20.012], [7.521, 4.077, 23.01], [5.77, 2.961, 23.299], [0.522, 9.327, 23.01], [9.272, 4.401, 24.825], [7.524, 0.296, 24.403], [7.521, 1.55, 22.822], [7.558, 3.276, 19.386], [0.523, 0.295, 24.404], [5.778, 9.649, 24.825], [2.273, 4.398, 24.827], [2.257, 3.689, 19.352], [2.328, 2.571, 21.129], [7.526, 9.33, 23.006], [5.711, 7.979, 21.234], [9.492, 3.913, 19.559], [5.68, 2.866, 21.135], [5.768, 1.593, 24.776], [1.703, 9.57, 17.117], [2.271, 6.841, 24.765], [0.351, 6.67, 20.752], [5.773, 6.844, 24.767], [4.022, 5.548, 24.395], [5.612, 4.002, 19.402], [4.02, 4.075, 23.007], [9.271, 9.647, 24.828], [9.274, 1.591, 24.776], [2.222, 9.194, 19.349], [4.478, 9.645, 16.635], [7.494, 7.1, 20.665], [2.27, 1.588, 24.778], [4.345, 1.05, 17.274], [5.77, 4.403, 24.821], [4.035, 1.191, 20.687], [7.841, 2.664, 15.833], [2.391, 1.578, 16.583], [2.271, 2.958, 23.302], [0.523, 6.8, 22.812], [4.023, 6.801, 22.812], [2.275, 9.646, 24.823], [6.247, 1.282, 17.439], [9.275, 6.842, 24.769], [9.384, 8.056, 21.142], [8.99, 5.67, 20.406], [0.523, 1.548, 22.82], [0.855, 4.816, 20.317], [9.36, 2.721, 21.205], [9.271, 2.96, 23.301], [4.206, 6.871, 20.476], [4.02, 1.549, 22.82], [5.776, 8.212, 23.293], [0.515, 2.464, 19.184], [4.025, 0.296, 24.403], [4.028, 9.328, 23.009], [9.087, 0.19, 21.028], [7.466, 1.51, 20.663], [0.523, 4.075, 23.01], [3.963, 7.891, 16.495], [4.292, 9.63, 12.182], [7.846, 10.164, 15.24], [1.282, 0.333, 15.969], [6.071, 5.871, 19.899], [9.788, 4.817, 12.848], [2.99, 9.185, 13.389], [10.194, 10.088, 11.998], [9.862, 5.048, 17.82], [5.78, 4.214, 17.389], [10.231, 7.286, 16.408], [3.689, 8.076, 14.62], [6.728, 10.401, 11.652], [0.373, 9.995, 19.4], [0.713, 6.14, 17.314], [9.036, 8.774, 15.524], [4.782, 2.254, 15.517], [0.344, 2.616, 14.444], [8.974, 9.391, 17.357], [10.53, 9.392, 14.799], [0.84, 7.251, 18.84], [2.265, 0.061, 14.345], [6.108, 4.528, 14.599], [0.871, 2.001, 11.679], [8.322, 0.805, 18.866], [0.588, 4.211, 13.96], [10.225, 1.034, 16.413], [8.995, 9.623, 19.378], [0.879, 5.229, 15.319], [6.15, 3.378, 15.826]]}, "run_times": ["melt and quench of 2 cells with the learned potential PET-MAD, 64 runs (174 atoms): 2,381 to 6,620 s each on 4 vCPUs (AMD EPYC, Intel Xeon).", "r²SCAN relaxation, 127 runs (174 atoms): 99 to 1,526 s each on 16 vCPUs (AMD EPYC, Intel Xeon).", "HSE06 single point, 4 runs (174 atoms): 614 to 946 s each on 16 vCPUs (AMD EPYC, Intel Xeon)."]}